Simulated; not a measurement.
{"formula": "MgGa2Se4", "space_group": "P-42m", "property": "effective masses", "method": {"name": "r²SCAN+rVV10 without spin–orbit coupling or phonons, as the bare bands' conductivity masses, averaged over each edge's carriers at 300 K", "program": "The DFT code and BoltzTraP2 26.3.1", "known_error": "In our tests against HSE06 with spin–orbit coupling, r²SCAN's mean masses were 8% off for the electrons of 12 semiconductors and 13% off for the holes of nine, which were mostly too light."}, "notes": ["A carrier's mass is the harmonic mean over directions.", "The distance to the next band is the least at one k-point, among the states within 0.1 eV of the edge.", "Coordinates of k are in the reciprocal axes of the conventional cell.", "The remaining notes are on the crystal's structure and ground state.", "The gap in r²SCAN+rVV10 is typically 20 to 30% too narrow, by our tests."], "caution": "Some of these results are doubtful; see the notes after them.", "values": {"electron_mass_mₑ": 0.19, "electron_masses_by_direction_mₑ": {"in the ab plane": 0.19, "along c": 0.21}, "electron_density_of_states_mass_mₑ": 0.19, "effective_density_of_conduction_states_at_300_K_per_cm3": 2e+18, "conduction_bottom_at": "Γ", "distance_to_the_next_conduction_band_eV": 0.6, "hole_mass_mₑ": 1.0, "hole_masses_by_direction_mₑ": {"in the ab plane": 0.8, "along c": 2.6}, "hole_density_of_states_mass_mₑ": 5.1, "effective_density_of_valence_states_at_300_K_per_cm3": 2.9e+20, "valence_top_at": "near k = (0.22, 0.22, 0)", "distance_to_the_next_valence_band_eV": 0.0}, "structure": {"cell": {"a": 5.461, "c": 5.86}, "sites": [["Mg", "1a", 0, 0, 0], ["Ga", "2f", 0.5, 0, 0.5], ["Se", "4n", 0.2702, 0.2702, 0.2508]], "relaxed_in": "r²SCAN+rVV10", "starting_structure": "a calculated one from the Alexandria database"}, "ground_state": {"method": "r²SCAN+rVV10", "program": "dft", "energy_above_hull_meV_per_atom": 17, "magnetic_order": "none"}, "notes_on_the_results": {"notes": ["With spin–orbit coupling the valence top is at Γ, so the holes' masses may differ from these.", "The remaining notes are on the crystal's structure and ground state.", "The crystal lies 17 meV per atom above another structure of this formula, one built by analogy with a form of ZnGa₂Se₄, in space group I-4."]}, "run_times": {"this_property": ["r²SCAN+rVV10 single point with band energies, 2 runs (7 atoms, 54 k-points): 5 s (bands at 1 k-point) and 10 s (bands at 42 k-points) on 4 vCPUs (AMD EPYC).", "r²SCAN+rVV10 single point with band energies, 5 runs (7 atoms, 54 k-points): from 8 s (bands at 186 k-points) to 20 s (bands at 248 k-points) on 16 vCPUs (AMD EPYC), summing to 66 s.", "BoltzTraP2, band interpolation and Boltzmann transport (7 atoms, 5 bands, 637 irreducible k-points): 16 s on 4 vCPUs (AMD EPYC).", "Together these used 20 vCPU-minutes."]}}